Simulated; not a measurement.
{"formula": "BaAg", "space_group": "Pnma", "property": "phonon spectrum", "method": {"name": "harmonic phonons by finite displacements in r²SCAN", "program": "The DFT code for the forces and phonopy 4.13 for the interpolation, with our own scripts for the force constants and sums", "known_error": "In our tests on crystals that r²SCAN makes metals without moments, the entropy at 298 K was typically 2% from the measured one and at worst 13% too low (13 crystals), the highest optical frequency at Γ, without any longitudinal shift, typically 4% and at worst 14% (14), and the zone's boundary wasn't tested."}, "notes": ["The force constants are from frozen waves at 10 distinct wavevectors, on a superlattice that is at least 13 Å across.", "The electrons are smeared by 0.15 eV, which weakens any anomaly that comes from the Fermi surface.", "The sums over the modes are given whether or not the crystal survives to each temperature, and leave out anharmonicity, thermal expansion and the electrons' part.", "The k-points can move a metal's low modes far: in our tests a denser mesh raised one by half in one metal, and made a large imaginary one real in another.", "An instability that the Fermi surface causes between the calculated wavevectors could be missed, as could a weak one to a uniform strain.", "The Debye temperature is that of a Debye spectrum with the same mean frequency, and can lie far from the usual one, which rests on the sound waves.", "The dispersion's lines are in the reciprocal axes of the conventional cell, and run from Γ up to the wave that doubles the primitive cell. A point with * is interpolated, which is least sure for the lowest branches, and can make a real mode imaginary.", "Wavevectors q are in the reciprocal axes of the conventional cell."], "values": {"has_imaginary_modes": false, "highest_frequency_cm-1": 97, "optical_frequencies_at_gamma_cm-1": [44, 48, 50, 51, 54, 63, 63, 64, 69, 72, 74, 74, 75, 75, 78, 83, 85, 88, 93, 94, 94], "frequencies_at_zone_boundary_cm-1": {"q = (1/2, 0, 0)": [26, 26, 28, 28, 44, 44, 53, 53, 64, 64, 66, 66, 70, 70, 72, 72, 76, 76, 86, 86, 90, 90, 94, 94], "q = (0, 0, 1/2)": [34, 34, 36, 36, 47, 47, 59, 59, 59, 59, 64, 64, 69, 69, 71, 71, 75, 75, 86, 86, 90, 90, 92, 92], "q = (1/2, 0, 1/2)": [35, 35, 42, 42, 45, 45, 49, 49, 58, 58, 69, 69, 73, 73, 74, 74, 76, 76, 84, 84, 90, 90, 90, 90], "q = (0, 1/2, 1/2)": [42, 42, 51, 51, 54, 54, 58, 58, 58, 58, 64, 64, 65, 65, 69, 69, 85, 85, 86, 86, 89, 89, 97, 97], "q = (1/2, 1/2, 1/2)": [44, 44, 44, 44, 54, 54, 54, 54, 63, 63, 63, 63, 70, 70, 70, 70, 83, 83, 83, 83, 94, 94, 94, 94], "q = (1/2, 1/2, 0)": [45, 45, 45, 45, 51, 51, 51, 51, 68, 68, 68, 68, 71, 71, 71, 71, 81, 81, 81, 81, 92, 92, 92, 92], "q = (0, 1/2, 0)": [46, 46, 46, 46, 50, 50, 53, 53, 63, 63, 64, 64, 70, 70, 73, 73, 81, 81, 85, 85, 86, 86, 96, 96]}, "dispersion_cm-1": {"(ζ, 0, 0)": {"ζ = 0": [0, 0, 0, 44, 48, 50, 51, 54, 63, 63, 65, 69, 72, 74, 74, 75, 75, 78, 83, 85, 88, 93, 94, 94], "ζ = 1/8*": [7, 7, 12, 41, 46, 50, 51, 58, 63, 63, 65, 67, 72, 72, 74, 75, 76, 78, 81, 86, 88, 93, 93, 94], "ζ = 1/4*": [14, 14, 24, 37, 40, 50, 53, 61, 62, 63, 65, 65, 69, 72, 74, 74, 77, 78, 81, 87, 88, 93, 94, 94], "ζ = 3/8*": [20, 21, 32, 34, 35, 49, 54, 56, 63, 64, 65, 68, 68, 72, 72, 73, 76, 77, 84, 87, 89, 92, 94, 94], "ζ = 1/2": [26, 26, 28, 28, 44, 44, 53, 53, 64, 64, 66, 66, 70, 70, 72, 72, 76, 76, 86, 86, 90, 90, 94, 94]}, "(0, ζ, 0)": {"ζ = 0": [0, 0, 0, 44, 48, 50, 51, 54, 63, 63, 65, 69, 72, 74, 74, 75, 75, 78, 83, 85, 88, 93, 94, 94], "ζ = 1/8*": [13, 13, 22, 45, 48, 50, 53, 53, 62, 63, 63, 68, 72, 73, 76, 76, 76, 79, 81, 82, 90, 93, 93, 94], "ζ = 1/4*": [26, 26, 42, 47, 49, 50, 51, 56, 60, 62, 62, 64, 70, 73, 76, 78, 78, 80, 81, 82, 91, 92, 93, 94], "ζ = 3/8*": [36, 37, 48, 49, 50, 51, 55, 58, 60, 60, 63, 63, 67, 72, 73, 76, 78, 84, 84, 84, 86, 89, 95, 96], "ζ = 1/2": [46, 46, 46, 46, 50, 50, 53, 53, 63, 63, 64, 64, 70, 70, 73, 73, 81, 81, 85, 85, 86, 86, 96, 96]}, "(0, 0, ζ)": {"ζ = 0": [0, 0, 0, 44, 48, 50, 51, 54, 63, 63, 65, 69, 72, 74, 74, 75, 75, 78, 83, 85, 88, 93, 94, 94], "ζ = 1/8*": [9, 10, 14, 45, 48, 50, 51, 53, 62, 64, 66, 66, 72, 73, 74, 75, 76, 77, 81, 86, 88, 93, 93, 94], "ζ = 1/4*": [18, 19, 28, 45, 47, 49, 52, 54, 61, 63, 66, 67, 71, 73, 73, 73, 75, 78, 80, 88, 89, 91, 92, 94], "ζ = 3/8*": [26, 28, 38, 43, 43, 48, 55, 56, 60, 61, 66, 67, 68, 71, 71, 73, 74, 76, 83, 89, 89, 91, 91, 93], "ζ = 1/2": [34, 34, 36, 36, 47, 47, 59, 59, 59, 59, 64, 64, 69, 69, 71, 71, 75, 75, 86, 86, 90, 90, 92, 92]}}, "density_of_states": {"bin_width_cm-1": 5, "percent_of_modes": [0, 0, 0, 1, 1, 1, 2, 3, 5, 7, 7, 7, 10, 10, 11, 7, 8, 6, 11, 2]}, "mean_frequency_cm-1": 66, "mean_frequency_by_element_cm-1": {"Ba": 65, "Ag": 68}, "debye_temperature_of_the_mean_frequency_K": 127, "widest_gap_cm-1": 0, "zero_point_energy_meV_per_atom": 12.3, "vibrational_free_energy_meV_per_atom": {"50 K": 10, "100 K": -1, "200 K": -40, "298 K": -91, "600 K": -293, "1000 K": -620}, "vibrational_entropy_J_per_K_mol_atoms": {"50 K": 13.7, "100 K": 28.3, "200 K": 44.9, "298 K": 54.7, "600 K": 72.1, "1000 K": 84.8}, "isochoric_heat_capacity_J_per_K_mol_atoms": {"50 K": 18.4, "100 K": 23.0, "200 K": 24.4, "298 K": 24.7, "600 K": 24.9, "1000 K": 24.9}, "isochoric_specific_heat_at_298_K_J_per_g_K": 0.202, "mean_on_site_force_constant_N_per_m": {"Ba": 37, "Ag": 31}, "rms_displacement_along_one_axis_at_298_K_Å": {"Ba": 0.141, "Ag": 0.149}, "rms_displacement_along_one_axis_at_0_K_Å": {"Ba": 0.046, "Ag": 0.051}, "rms_displacement_by_axis_at_298_K_Å": {"Ba": {"a": 0.141, "b": 0.141, "c": 0.142}, "Ag": {"a": 0.15, "b": 0.14, "c": 0.156}}}, "structure": {"cell": {"a": 8.749, "b": 4.976, "c": 6.641}, "sites": [["Ba", "4c", 0.1813, 0.25, 0.1308], ["Ag", "4c", 0.033, 0.25, 0.6129]], "relaxed_in": "r²SCAN", "starting_structure": "a measured one from the Crystallography Open Database"}, "ground_state": {"method": "r²SCAN", "program": "dft", "energy_above_hull_meV_per_atom": 0, "magnetic_order": "none"}, "notes_on_the_results": {"notes": ["The zone's boundary is listed only where a wave doubles the cell. The softest mode there has 57% of its kinetic energy on Ba and 43% on Ag, and moves the atoms mostly along c.", "The spectrum has no gap wider than 6 cm⁻¹."]}, "run_times": {"this_property": ["r²SCAN single point (8 atoms, 384 k-points): 33 s on 4 vCPUs (AMD EPYC).", "r²SCAN single point, 44 runs: from 29 s (8 atoms, 384 k-points) to 4.6 min (32 atoms, 96 k-points) on 16 vCPUs (AMD EPYC), summing to 80 min.", "phonopy, phonon spectrum and thermal properties from given force constants (8 atoms): 1 s on 4 vCPUs (AMD EPYC).", "phonopy, phonon density of states from given force constants (8 atoms): 2 s on 4 vCPUs (AMD EPYC).", "phonopy, phonon dispersion from given force constants (8 atoms): 1 s on 4 vCPUs (AMD EPYC).", "Together these used 21 vCPU-hours."]}}